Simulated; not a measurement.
{"step": "Ta(CH3)Cl2* → TaCl2* + CH3*", "face": "Al₃Ta(110)", "about": "Part of a network of reactions for the thermal atomic layer deposition of Al3Ta on itself. The slab was cut from the crystal at rev-vdW-DF2's lattice (a = 3.846, c = 8.550 Å), and is 8.1 Å thick, with its lowest 57% of atoms held and Al outermost. In rev-vdW-DF2 it had the lowest surface energy of 23 endings of 9 low-index faces that aren't polar, each in its smallest cell, at chemical potentials midway between those of the film's equilibria with its two neighbouring solids. In rev-vdW-DF2's tests of this slab with Cl, CO and an adatom, a finer k-mesh than the energies' moved an energy of adsorption by up to 0.01 eV (0.7%), a wider cell (where the site was the same) by 0.01 eV (0.6%), and more held layers by 0.04 eV (2.3%), where the percentages are of those energies' mean size.", "method": "Plane-wave PAW DFT in our DFT code. rev-vdW-DF2 made the structures and vibrations, from starts that learned potentials proposed, and r²SCAN+rVV10, optB88-vdW and RPBE are single points on those structures. optB88-vdW is close kin to rev-vdW-DF2, so their agreement shows little, and RPBE has no dispersion, so it binds large fragments too weakly. A star marks what is adsorbed. Each fragment is alone in its cell on a clean face, where a film that grows is crowded and rough. Energies are electronic, with no zero-point energy unless they say so. The slab is Al66Ta18, with its lowest 48 atoms held, in a cell of 1.40 nm² by 25 Å, with a dipole correction. Its k-mesh is 2×2 shifted for structures and 3×3 for energies, which are extrapolated from a Gaussian smearing of 0.2 eV. Each energy had a search for lower electronic states. rev-vdW-DF2's also tested for a magnet, and the other methods have spin only where it found one. Wavenumbers are with the slab held still, so by the reduced mass the stretch of a bond to one of its atoms is too low, by up to about half where that atom is much the lighter. Reactants and products are each at their lowest found, and apart, from runs that aren't among those timed here. Atoms count as bonded within 1.22 times the sum of their covalent radii plus 0.1 Å, and hollows of different stacking aren't told apart.", "search": "The learned potential PET-MAD began 18 scans and 40 guesses with the bonds half made, and refined the lowest, which it also tried at 24 other places. Another learned potential climbed from 32 copies of the lowest tops. DFT tried 3 of the lowest paths, and a lower one may exist. Moves between sites and conformers are taken to be faster than the step. One calculator jumped between all these structures, which is the likely cause of any warning on its trajectory's energy.", "known_errors": ["Against 15 barriers of small molecules on Ru, Rh, Ir and NiAl, derived from measurements (three are those of functionals that match molecular beams, one of them RPBE), the mean absolute error was 0.41 eV (46% of the mean size) in rev-vdW-DF2, 0.50 (55%) in r²SCAN+rVV10, 0.35 (39%) in optB88-vdW and 0.16 (18%) in RPBE. On average rev-vdW-DF2 put the 7 from the gas 0.56 eV (77%) too low, the 5 splittings on the surface 0.29 eV (31%) too low and the 3 recombinations 0.28 eV (22%) too high. In rev-vdW-DF2, 29 differences between them of over 0.2 eV (0.87 on average) were 58% off, and 86% had the right sign. So rev-vdW-DF2 missed our pass mark (0.2 eV and 25%, with differences under 50% off and 85% right in sign). RPBE met it. Trends between faces are barely tested. No measured case had a halogen, a precursor or a large ligand, or was on Mo or a silicide.", "In all 26 whole reactions that were checked against tabulated enthalpies (of metal halides, carbonyls and RuO₄), all four methods put the way from the gaseous precursor to the film too far uphill, by a mean 1.6 to 1.9 eV a molecule (47% to 57% of the mean size). Their spread doesn't show this error, and how it's shared among the steps is unknown.", "A random 162 steps were searched again on PET-MAD alone, about three times as hard and from another seed. In rev-vdW-DF2 its top was over 0.1 eV lower (about 14% of a typical barrier) in 24, and that much higher in 11. Only 10 of the lower ones were converged saddles that lead to the products, and those were at most 0.5 eV lower.", "As a test of the program alone, VASP made r²SCAN+rVV10 single points on the same structures for 1099 steps of smaller fragments without spin. Its barriers differed from our DFT code's by a mean 0.004 eV (0.6% of their mean size), and by at most 0.03."], "outcome": "The top is a saddle that was converged on DFT's forces, with a negative curvature along its mode. DFT relaxations from its two sides gave the structures before and after it. Those could stop at 0.05 eV/Å, so either may be a shelf and no true minimum.", "top_above_the_reactants_eV": {"r²SCAN+rVV10": 0.68, "optB88-vdW": 0.59, "RPBE": 0.47}, "reaction_energy_eV": {"rev-vdW-DF2": 0.19, "r²SCAN+rVV10": 0.34, "optB88-vdW": 0.12, "RPBE": -0.09, "range": "0.43 eV, 232% of their mean size (0.22 eV without RPBE)", "signs": "differ, but only by RPBE's"}, "rates": {"about": "By transition-state theory, at kT/h over the highest in free energy of the top and the two sides, with no tunnelling, diffusion or count of equivalent paths. Where two fragments meet, a constant is per site, and is to be multiplied by both coverages. The adsorbate's atoms vibrate harmonically on a rigid slab, with imaginary modes and those under 50 cm⁻¹ raised to that, which understates the entropy of what is loosely bound.", "°C": [200, 300, 400], "forward": {"rev-vdW-DF2_zero_point_change_to_the_top_eV": -0.03, "rev-vdW-DF2_prefactor_over_the_top_at_300_°C_per_s": "2.5e+13", "log10_rate_constant_per_s": {"rev-vdW-DF2": [7.0, 8.2, 9.0], "r²SCAN+rVV10": [6.3, 7.6, 8.5], "optB88-vdW": [7.4, 8.5, 9.2], "RPBE": [8.6, 9.5, 10.1], "range": [2.3, 1.9, 1.6], "range_without_RPBE": [1.1, 0.9, 0.7]}}, "backward": {"rev-vdW-DF2_zero_point_change_to_the_top_eV": -0.01, "rev-vdW-DF2_prefactor_over_the_top_at_300_°C_per_s": "4.4e+11", "log10_rate_constant_per_s": {"rev-vdW-DF2": [7.1, 7.9, 8.5], "r²SCAN+rVV10": [8.1, 8.7, 9.1], "optB88-vdW": [6.8, 7.6, 8.2], "RPBE": [5.8, 6.8, 7.5], "range": [2.3, 1.9, 1.6], "range_without_RPBE": [1.3, 1.1, 0.9]}}}, "in_rev-vdW-DF2": {"apart": {"Ta(CH3)Cl2*": "Ta to 4 Al and 1 Ta; C to 1 Al; Cl to 1 Al (×2)", "TaCl2*": "Ta to 4 Al and 1 Ta", "CH3*": "C to 1 Al"}, "along_the_path": {"before": {"eV_against_the_top_on_the_structures_mesh": -0.58, "parting_Ta1–C2_Å": 2.31, "bonded": "Ta to 4 Al and 1 Ta; C to 1 Al; Cl to 1 Al (×2)"}, "top": {"eV_against_the_top_on_the_structures_mesh": 0.0, "parting_Ta1–C2_Å": 3.99, "bonded": "Ta to 5 Al and 1 Ta; C to 2 Al"}, "after": {"eV_against_the_top_on_the_structures_mesh": -0.41, "parting_Ta1–C2_Å": 4.94, "bonded": "Ta to 4 Al and 1 Ta; C to 1 Al"}}, "at_the_top": {"bonds_to_the_slab_Å": {"Ta1–Al(s)": [2.62, 2.77, 3.09, 3.17, 3.23], "Ta1–Ta(s)": [2.75], "C2–Al(s)": [2.09, 2.5]}, "own_bonds_Å": {"C2–H3": 1.11, "C2–H4": 1.12, "C2–H5": 1.1, "Ta1–Cl6": 2.35, "Ta1–Cl7": 2.34}, "bader_charge_e": -1.55, "bader_charges_e": {"Ta1": 0.47, "C2": -0.76, "H3": 0.02, "H4": -0.08, "H5": 0.04, "Cl7": -0.61}, "work_function_eV": {"clean": 4.01, "with_it": 4.41}, "d_band_centre_of_the_bonded_atoms_when_clean_eV": 0.47, "largest_move_of_a_slab_atom_Å": 0.22, "wavenumbers_cm-1": "34i 30 54 57 73 85 114 123 135 199 318 324 392 561 635 1206 1347 1390 2781 2927 3037", "structure_Å": "Ta1 0.00 0.00 1.36; C2 -3.15 2.38 1.97; H3 -2.68 3.27 2.42; H4 -4.23 2.64 2.05; H5 -3.02 1.51 2.63; Cl6 -1.79 -0.73 2.69; Cl7 1.83 0.18 2.81; Ta(s) -0.65 0.14 -1.31; Al(s) 2.07 0.13 -1.05; Al(s) -2.03 2.24 0.22; Al(s) 0.79 -2.16 0.09; Al(s) 0.73 2.36 0.11; Al(s) -1.98 -1.96 0.03; Al(s) -4.69 2.31 0.00"}}, "run_times": ["a search for a fragment's poses with the learned potential PET-MAD (91 atoms): 424 s on 16 vCPUs (AMD EPYC).", "a search for a step's saddles with the learned potential PET-MAD (91 atoms): 882 s on 16 vCPUs (AMD EPYC).", "rev-vdW-DF2 search for a saddle and its ends in our DFT code, with the learned potential PET-MAD choosing the steps, 2 runs (91 atoms): 1,582 to 3,079 s each on 16 vCPUs (AMD EPYC, Intel Xeon).", "rev-vdW-DF2 relaxation of a slab in our DFT code (84 atoms): 35 s on 16 vCPUs (AMD EPYC).", "rev-vdW-DF2 single point on a slab in our DFT code, with a search for lower electronic states, 3 runs (84 to 91 atoms): 18 to 346 s each on 16 vCPUs (AMD EPYC, Intel Xeon).", "r²SCAN+rVV10 single point on a slab in our DFT code, with a search for lower electronic states, 2 runs (84 to 91 atoms): 126 to 170 s each on 16 vCPUs (AMD EPYC).", "optB88-vdW single point on a slab in our DFT code, with a search for lower electronic states, 2 runs (84 to 91 atoms): 29 to 75 s each on 16 vCPUs (AMD EPYC, Intel Xeon).", "RPBE single point on a slab in our DFT code, with a search for lower electronic states, 2 runs (84 to 91 atoms): 28 to 43 s each on 16 vCPUs (AMD EPYC).", "searches for saddles and their ends with a learned potential, and not DFT (91 atoms): 47 s on one shared H100.", "rev-vdW-DF2 force constants of an adsorbate by finite differences in our DFT code, 2 runs (91 atoms): 322 to 793 s each on 16 vCPUs (Intel Xeon)."]}